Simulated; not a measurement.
{"formula": "KTi(SO4)2·H2O", "space_group": "P2_1/m", "property": "effective masses", "method": {"name": "r²SCAN+U without spin–orbit coupling or phonons, as the bare bands' conductivity masses, averaged over each edge's carriers at 300 K", "program": "The DFT code and BoltzTraP2 26.3.1"}, "notes": ["A carrier's mass is the harmonic mean over directions.", "The distance to the next band is the least at one k-point, among the states within 0.1 eV of the edge.", "A density-of-states mass is that of one band with both spins which would hold as many carriers.", "The moments are held in their order, which a real crystal may have lost at 300 K. Another order, even of nearly the same energy, can halve or double a heavy mass.", "Values are capped at 50 mₑ. A heavier mass is only rough, and the interpolation's noise can make it far too light.", "These masses can depend strongly on the U, and with the same U two codes differed by a quarter in one of our tests. Real carriers in such a crystal may hop as small polarons, which are left out.", "Coordinates of k are in the reciprocal axes of the conventional cell.", "The remaining notes are on the crystal's structure and ground state.", "r²SCAN+U can choose the wrong magnetic order, or give one to a crystal that really has none.", "A U can give moments to a compound with one d electron that really has none, as it does the metal SrVO₃, and VO₂, whose ions really pair."], "caution": "Some of these results are doubtful; see the notes after them.", "structure": {"cell": {"a": 7.642, "b": 5.292, "c": 9.101, "beta": 101.56}, "sites": [["K", "2e", 0.0722, 0.25, 0.2183], ["Ti", "2e", 0.586, 0.25, 0.2342], ["H", "2e", 0.4775, 0.25, 0.5027], ["H", "2e", 0.6931, 0.25, 0.5363], ["S", "2e", 0.165, 0.25, 0.644], ["S", "2e", 0.6653, 0.25, 0.8854], ["O", "2e", 0.2496, 0.25, 0.514], ["O", "2e", 0.5625, 0.25, 0.0064], ["O", "2e", 0.5854, 0.25, 0.4593], ["O", "2e", 0.8567, 0.25, 0.9383], ["O", "2e", 0.9715, 0.25, 0.6079], ["O", "4f", 0.2267, 0.023, 0.7416], ["O", "4f", 0.3887, 0.523, 0.2116]], "relaxed_in": "r²SCAN+U (U = 1.4 eV on Ti)", "starting_structure": "a measured one from the Crystallography Open Database"}, "values": {"electron_mass_mₑ": 4.1, "electron_masses_by_direction_mₑ": {"along b": 1.4, "at 13° from the normal to the ab plane": "over 50", "at 13° from a": "over 50"}, "electron_density_of_states_mass_mₑ": 5.9, "effective_density_of_conduction_states_at_300_K_per_cm3": 3.6e+20, "conduction_bottom_at": "zone-boundary point k = (0, 0, 0.5)", "distance_to_the_next_conduction_band_of_its_spin_eV": 0.01, "distance_to_the_conduction_bottom_of_the_other_spin_eV": 0.65, "hole_mass_mₑ": 16, "hole_masses_by_direction_mₑ": {"along b": 5.5, "at 2° from a": "over 50", "at 2° from the normal to the ab plane": "over 50"}, "hole_density_of_states_mass_mₑ": 13, "effective_density_of_valence_states_at_300_K_per_cm3": 1.2e+21, "valence_top_at": "near k = (0.48, 0.43, −0.2)", "distance_to_the_next_valence_band_of_its_spin_eV": 0.0, "distance_to_the_valence_top_of_the_other_spin_eV": 2.02}, "ground_state": {"method": "r²SCAN+U", "program": "dft", "energy_above_hull_meV_per_atom": 4, "magnetic_order": "ferromagnetic", "kind_of_order_is_decided_in_this_method": false}, "notes_on_the_results": {"notes": ["Electrons, whose edge lies at the zone-boundary point k = (0, 0, 0.5): 1.40 mₑ along b, 110 at 13° from the normal to the ab plane and 370 at 13° from a, with a harmonic mean of 4.13. Their density-of-states mass, that of one band with both spins which would hold as many carriers as all their valleys do, is 5.87 mₑ. At the edge's own wavevector, the next band of its spin lies 0.05 eV higher. Among the states within 0.1 eV of the edge, that vertical distance falls to about 0.01 eV. The other spin's edge lies about 0.65 eV higher.", "Holes, whose edge lies at a point near k = (0.48, 0.43, −0.2): 5.45 mₑ along b, 340 at 2° from a and 1300 at 2° from the normal to the ab plane, with a harmonic mean of 16.0. Their density-of-states mass, that of one band with both spins which would hold as many carriers as all their valleys do, is 13.4 mₑ. At the edge's own wavevector, the next band of its spin lies 0.03 eV lower. Among the states within 0.1 eV of the edge, that vertical distance falls to zero. The other spin's edge lies about 2.02 eV lower.", "The remaining notes are on the crystal's structure and ground state.", "The magnetic order is undecided, since the lowest states are too close to rank with confidence.", "The gap depends on the order: in r²SCAN+U and on the same k-points, another state, with opposed spins and no net moment, has a gap that is 0.18 eV wider."], "on_the_method": {"known_error": "We have no test on magnets or on bands as narrow as its electrons' and holes', whose masses depend strongly on the functional and the U, and whose real carriers often hop as small polarons."}}, "run_times": {"this_property": ["r²SCAN+U single point with band energies, 6 runs (30 atoms, 120 k-points, spin-polarised): from 27 s (bands at 1 k-point) to 88 s (bands at 296 k-points) on 16 vCPUs (AMD EPYC), summing to 6.4 min.", "BoltzTraP2, band interpolation and Boltzmann transport (30 atoms, 6 bands, 556 irreducible k-points): 4 s on 4 vCPUs (Intel Xeon).", "Together these used 1.7 vCPU-hours."]}}